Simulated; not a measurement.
{"formula": "Ta14NbRh", "space_group": "Cmmm", "property": "relaxed structure and formation energy", "method": {"name": "r²SCAN", "program": "dft", "known_error": "On alloys and other crystals with few anions or none in our tests, it missed measured formation enthalpies by 0.05 eV per atom and volumes by 1.5% on average. Its competing phases and elements may have used any of our builds. Put on one zero, their energies agreed within 0.13 meV per atom in nine of ten, but about one magnetic run in fifty ended in another state."}, "notes": ["A learned potential took the relaxation's first steps, and DFT finished it. No distortion of lower symmetry was looked for, except any that an order of spins or orbitals brings, so the crystal may be unstable against one.", "The values with spin–orbit coupling rest on a further run, with no atom moved. All the others leave it out.", "The hull is built from a list of measured and predicted phases of these elements, in the same method. Most of those were relaxed by a learned potential and then loosely by DFT, which in a few left the potential's cell as it was.", "In our tests the cohesive energies of 22 transition metals missed by 0.4 eV per atom on average, and a compound carries its elements' errors in proportion.", "The states at the Fermi level are averaged over about 0.1 eV.", "A label such as Ta1 counts that element's sites, in the structure's order.", "The formation energy is relative to bcc Ta, bcc Nb and fcc Rh.", "Our list of phases has no other structure of this formula, so none was compared."], "structure": {"cell": {"a": 6.558, "b": 9.314, "c": 9.266}, "sites": [["Ta", "2a", 0, 0, 0], ["Ta", "2b", 0.5, 0, 0], ["Ta", "4e", 0.25, 0.25, 0], ["Ta", "4f", 0.25, 0.25, 0.5], ["Ta", "8n", 0, 0.2511, 0.2485], ["Ta", "8o", 0.2501, 0, 0.2556], ["Nb", "2c", 0.5, 0, 0.5], ["Rh", "2d", 0, 0, 0.5]], "relaxed_in": "r²SCAN", "before_relaxation": {"source": "a calculated one from the Alexandria database", "space_group": "Cmmm", "cell": {"a": 6.608, "b": 9.371, "c": 9.297}, "sites": [["Ta", "2a", 0, 0, 0], ["Ta", "2b", 0.5, 0, 0], ["Ta", "4e", 0.25, 0.25, 0], ["Ta", "4f", 0.25, 0.25, 0.5], ["Ta", "8n", 0, 0.251, 0.2489], ["Ta", "8o", 0.2503, 0, 0.2548], ["Nb", "2c", 0.5, 0, 0.5], ["Rh", "2d", 0, 0, 0.5]]}}, "values": {"formation_energy_eV_per_atom": -0.086, "energy_above_hull_meV_per_atom": 15, "cohesive_energy_eV_per_atom": 7.79, "band_gap_eV": 0.0, "states_at_fermi_level_per_eV_per_atom": 1.01, "unenhanced_sommerfeld_coefficient_mJ_per_K2_per_mol_of_atoms": 2.38, "density_g_per_cm3": 16.01, "volume_Å3_per_atom": 17.69, "magnetic_order": "none", "formation_energy_with_spin_orbit_eV_per_atom": -0.088, "band_gap_with_spin_orbit_eV": 0.0, "states_at_fermi_level_with_spin_orbit_per_eV_per_atom": 1.04, "dimensions_of_bonding": 3, "is_polar": false, "nearest_neighbours_Å": {"Ta–Nb": 2.8, "Ta–Rh": 2.8, "Ta–Ta": 2.83}, "neighbours": {"Ta1, Ta2 and Ta3": "14 Ta (8 at 2.83 to 2.88 and 6 at 3.27 to 3.32 Å)", "Ta4": "2 Rh at 2.85 Å, 2 Nb at 2.85 Å and 10 Ta (4 at 2.85, 4 at 3.25 and 2 at 3.28 Å)", "Ta5": "12 Ta (8 at 2.83 to 2.86 and 4 at 3.27 to 3.28 Å), 1 Nb at 3.29 Å and 1 Rh at 3.30 Å", "Ta6": "1 Nb at 2.80 Å, 1 Rh at 2.80 Å and 12 Ta (6 at 2.84 to 2.88 and 6 at 3.25 to 3.32 Å)", "Nb": "12 Ta (4 at 2.80, 4 at 2.85 and 4 at 3.29 Å) and 2 Rh at 3.28 Å", "Rh": "12 Ta (4 at 2.80, 4 at 2.85 and 4 at 3.30 Å) and 2 Nb at 3.28 Å"}, "lowest_mixture_of_other_formulas": [{"formula": "Ta6NbRh", "space_group": "Amm2", "share_of_atoms": 0.5, "formation_energy_eV_per_atom": -0.191, "structure_is_from": "Alexandria"}, {"formula": "Ta", "space_group": "P-42_1m", "share_of_atoms": 0.5, "formation_energy_eV_per_atom": -0.01, "lies_below_the_elements_reference": true, "structure_is_from": "the Materials Project"}], "energy_above_that_mixture_meV_per_atom": 15}, "notes_on_the_results": {"notes": ["The relaxed crystal is itself among the listed phases, one from Alexandria.", "No lower state came from starting with parallel or opposed spins."]}, "run_times": {"relaxation_and_ground_state": ["The learned potential PET-MAD, first guess at the structure, which DFT may not use (16 atoms): 12 s on 4 vCPUs (AMD EPYC).", "r²SCAN single point, 2 runs (16 atoms): 11 s (108 k-points, light settings) and 23 s (32 k-points, spin-polarised) on 4 vCPUs (AMD EPYC).", "r²SCAN single point, 12 runs (16 atoms): from 9 s to 28 s (both of those: 108 k-points, spin-polarised, light settings) on 16 vCPUs (AMD EPYC), summing to 2.7 min.", "r²SCAN relaxation, 2 runs (16 atoms): 16 s (144 k-points, 6 steps) and 41 s (800 k-points, 4 steps) on 16 vCPUs (AMD EPYC).", "r²SCAN single point with band energies (16 atoms, 144 k-points, bands at 140 k-points): 19 s on 16 vCPUs (AMD EPYC).", "r²SCAN single point with density of states (16 atoms, 108 k-points, 864-point k-mesh for the density of states): 20 s on 16 vCPUs (AMD EPYC).", "r²SCAN+SOC single point with density of states (16 atoms, 108 k-points, 864-point k-mesh for the density of states): 64 s on 16 vCPUs (AMD EPYC).", "Together these used 89 vCPU-minutes."]}}